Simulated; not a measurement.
{"formula": "Y4Cu2AuZn", "space_group": "R-3m", "property": "orbital make-up of the electronic states", "method": {"name": "r²SCAN, with Löwdin's projections of the states", "program": "our DFT code", "known_error": "In our tests on 61 crystals, our DFT code and VASP agreed within 0.05 eV on a centre and 1 point on a share nine times in ten, but another choice of orbitals often changes a share by 10 to 60% of itself, and typically moves a centre by 0.1 eV, or by 0.3 for an early metal's d and 0.7 for a metal's p."}, "notes": ["Our DFT code projects the states on free atoms' orbitals, made orthogonal by Löwdin's method, and our own script averages over energy, so counts and shares are approximate.", "A shell's centre is the mean energy of the middle 80% of its filled states, over all its element's atoms, and its marks are the means around their 10% and 90% points. Its count includes its share of the bonds, so a formally empty shell has one too.", "In our tests against measurement (in arXiv:1505.05245 and arXiv:2007.11150), r²SCAN put the d states of Zn and Cd 1.6 to 3.2 eV too high.", "Energies are from the Fermi level, and states are counted down to −12 eV, or −17 for Y 4d and Zn 3d. A shell may have gaps between its marks, so its centre is a mean and needn't be a level. Weight in a distant band can pull a mark far out, and the centre too.", "Densities of states are of both spins, and are converged to about 5%, except beside narrow peaks and in dips. Those at the Fermi level are averaged over about 0.1 eV, so beside a steep edge they take in its tail.", "The rest of the states lies in shells that aren't named, such as most elements' outer s, or in no orbital, as between the atoms. Most metals' empty p shells aren't projected on, so their neighbours' counts and shares take in part of that weight.", "The d shell of Y is wide enough to take in part of the neighbours' states, so its weight in the filled states and at the Fermi level can be too high.", "These states are calculated without spin–orbit coupling, which would split Au 5d."], "structure": {"cell": {"a": 4.971, "c": 24.512}, "sites": [["Y", "6c", 0, 0, 0.1246], ["Y", "6c", 0, 0, 0.3751], ["Cu", "6c", 0, 0, 0.2444], ["Au", "3a", 0, 0, 0], ["Zn", "3b", 0, 0, 0.5]], "relaxed_in": "r²SCAN", "starting_structure": "a calculated one from the Alexandria database"}, "values": {"filled_shells": {"Y 4d": {"electrons_per_atom": 2.3, "centre_eV": -2.05, "lower_mark_eV": -5.0, "upper_mark_eV": -0.3}, "Cu 3d": {"electrons_per_atom": 9.7, "centre_eV": -3.06, "lower_mark_eV": -3.3, "upper_mark_eV": -2.7}, "Au 5d": {"electrons_per_atom": 9.5, "centre_eV": -5.32, "lower_mark_eV": -5.5, "upper_mark_eV": -4.7}, "Zn 3d": {"electrons_per_atom": 9.9, "centre_eV": -7.26, "lower_mark_eV": -7.3, "upper_mark_eV": -7.2}}, "states_at_the_fermi_level_per_eV_per_atom": 0.58, "mean_states_per_eV_per_atom_in_ranges_from_the_fermi_level": {"−1.5 to 0 eV": 0.61, "−0.3 to 0 eV": 0.54, "0 to 0.3 eV": 0.69, "0 to 1.5 eV": 0.71}, "shares_at_the_fermi_level_percent": {"Y 4d": 66, "Cu 3d": 4, "Au 5d": 1, "the rest": 28}, "states_at_the_fermi_level_per_eV_per_atom_of_its_element": {"Y 4d": 0.77, "Cu 3d": 0.097, "Au 5d": 0.069, "Zn 3d": 0.013}}, "ground_state": {"method": "r²SCAN", "program": "our DFT code", "energy_above_hull_meV_per_atom": 22, "magnetic_order": "none"}, "notes_on_the_results": {"notes": ["Within 1.5 eV of the Fermi level the density of states, per eV and atom and averaged over about 0.1 eV, is highest (1.04) at +0.70 eV. It stays above half of that from −1.38 to +0.97 eV. Within 1.5 eV of the Fermi level it is lowest (0.18) at +1.15 eV."]}, "run_times": {"this_property": ["Our DFT code, r²SCAN single point with density of states (8 atoms, 9×9×9 k-mesh, 16×16×16 k-mesh for the density of states): 32 s on 16 vCPUs (Intel Xeon)."]}}